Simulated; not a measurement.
{"formula": "C16H10Br2F4N2", "space_group": "P-1", "property": "effective masses", "method": {"name": "r²SCAN+rVV10 without spin–orbit coupling or phonons, as the bare bands' conductivity masses, averaged over each edge's carriers at 300 K", "program": "The DFT code and BoltzTraP2 26.3.1", "known_error": "We have no test on crystals of molecules or on bands as narrow as its electrons', whose masses depend strongly on the functional, and whose real carriers often hop as small polarons."}, "notes": ["A carrier's mass is the harmonic mean over directions.", "The distance to the next band is the least at one k-point, among the states within 0.1 eV of the edge.", "A density-of-states mass gives the effective density of states at 300 K, and can lie under the conductivity mass where a band isn't parabolic.", "Values are capped at 50 mₑ. A heavier mass is only rough, and the interpolation's noise can make it far too light.", "Coordinates of k are in the reciprocal axes of the conventional cell.", "The remaining notes are on the crystal's structure and ground state.", "In a crystal of molecules, the gap in r²SCAN+rVV10 was typically 35 to 45% narrower than by G₀W₀ in our tests."], "values": {"electron_mass_mₑ": 8.5, "electron_masses_by_direction_mₑ": {"at 16° from [1−1−1]": 4.5, "at 30° from [111]": 10, "at 2° from [1−11]": 26}, "electron_density_of_states_mass_mₑ": 6.6, "effective_density_of_conduction_states_at_300_K_per_cm3": 4.2e+20, "conduction_bottom_at": "zone-boundary point k = (−0.5, 0.5, 0.5)", "distance_to_the_next_conduction_band_eV": 0.01, "hole_mass_mₑ": 2.4, "hole_masses_by_direction_mₑ": {"at 3° from a": 0.86, "at 17° from c": 9.3, "normal to the ac plane": "over 50"}, "hole_density_of_states_mass_mₑ": 4.3, "effective_density_of_valence_states_at_300_K_per_cm3": 2.3e+20, "valence_top_at": "zone-boundary point k = (0, 0, 0.5)", "distance_to_the_next_valence_band_eV": 0.03}, "structure": {"cell": {"a": 6.856, "b": 10.642, "c": 11.742, "alpha": 104.42, "beta": 103.59, "gamma": 101.66}, "sites": [["C", "2i", 0.098, 0.133, 0.329], ["C", "2i", 0.1141, 0.0678, 0.2147], ["C", "2i", 0.1512, 0.0815, 0.4263], ["C", "2i", 0.185, 0.9529, 0.1982], ["C", "2i", 0.2249, 0.9677, 0.4103], ["C", "2i", 0.2437, 0.9029, 0.2962], ["C", "2i", 0.2964, 0.4935, 0.6808], ["C", "2i", 0.3071, 0.5852, 0.6151], ["C", "2i", 0.3264, 0.7804, 0.2825], ["C", "2i", 0.329, 0.6913, 0.0693], ["C", "2i", 0.3414, 0.5363, 0.8075], ["C", "2i", 0.3624, 0.7216, 0.6799], ["C", "2i", 0.3602, 0.1871, 0.9216], ["C", "2i", 0.4001, 0.6727, 0.8719], ["C", "2i", 0.378, 0.1577, 0.8062], ["C", "2i", 0.4068, 0.7649, 0.8068], ["H", "2i", 0.0479, 0.2245, 0.342], ["H", "2i", 0.0746, 0.1096, 0.1397], ["H", "2i", 0.1367, 0.1308, 0.5151], ["H", "2i", 0.1974, 0.9038, 0.1083], ["H", "2i", 0.1718, 0.6247, 0.0327], ["H", "2i", 0.2028, 0.6863, 0.257], ["H", "2i", 0.2343, 0.155, 0.957], ["H", "2i", 0.2697, 0.9292, 0.4869], ["H", "2i", 0.2709, 0.089, 0.7202], ["H", "2i", 0.4392, 0.788, 0.3686], ["N", "2i", 0.4282, 0.7652, 0.1858], ["N", "2i", 0.4544, 0.7198, 1.0017], ["Br", "2i", 0.1359, 0.4033, 0.148], ["Br", "2i", 0.2422, 0.5247, 0.4419], ["F", "2i", 0.2431, 0.361, 0.6226], ["F", "2i", 0.33, 0.4462, 0.8681], ["F", "2i", 0.369, 0.8139, 0.6208], ["F", "2i", 0.4519, 0.8963, 0.8671]], "relaxed_in": "r²SCAN+rVV10", "starting_structure": "a measured one from the Crystallography Open Database"}, "ground_state": {"method": "r²SCAN+rVV10", "program": "dft", "energy_above_hull_meV_per_atom": 338, "magnetic_order": "none"}, "notes_on_the_results": {"notes": ["Holes, whose edge lies at the zone-boundary point k = (0, 0, 0.5): 0.86 mₑ at 3° from a, 9.27 at 17° from c and 4400 normal to the ac plane, with a harmonic mean of 2.37. Their density-of-states mass, with all bands and valleys, is 4.34 mₑ. At the edge's own wavevector, the next band lies 0.11 eV lower. Among the states within 0.1 eV of the edge, that vertical distance falls to about 0.03 eV."]}, "run_times": {"this_property": ["r²SCAN+rVV10 single point with band energies, 5 runs (68 atoms, 12 k-points): from 31 s (bands at 37 k-points) to 2.9 min (bands at 320 k-points) on 16 vCPUs (Intel Xeon), summing to 9.1 min.", "BoltzTraP2, band interpolation and Boltzmann transport (68 atoms, 9 bands, 548 irreducible k-points): 5 s on 4 vCPUs (AMD EPYC).", "Together these used 2.4 vCPU-hours."]}}